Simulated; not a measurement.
{"formula": "ZnCr4Se8", "space_group": "F-43m", "property": "relaxed structure and formation energy", "method": {"name": "r²SCAN", "program": "dft", "known_error": "On magnetic metals in our tests, it missed measured formation enthalpies by 0.08 eV per atom and volumes by 2% on average. Its competing phases and elements may have used any of our builds. Put on one zero, their energies agreed within 0.13 meV per atom in nine of ten, but about one magnetic run in fifty ended in another state."}, "notes": ["A learned potential took the relaxation's first steps, and DFT finished it. No distortion of lower symmetry was looked for, except any that an order of spins or orbitals brings, so the crystal may be unstable against one.", "The hull is built from a list of measured and predicted phases of these elements, in the same method. Most of those were relaxed by a learned potential and then loosely by DFT, which in a few left the potential's cell as it was.", "In our tests the cohesive energies of 22 transition metals missed by 0.4 eV per atom on average, and a compound carries its elements' errors in proportion.", "The states at the Fermi level are averaged over about 0.1 eV.", "A label such as Se1 counts that element's sites, in the structure's order.", "The formation energy is relative to hcp Zn, antiferromagnetic bcc Cr and trigonal Se.", "Our list of phases has no other structure of this formula, so none was compared.", "Without a U, r²SCAN can turn an insulating sulfide or selenide with moments into a metal, as r²SCAN did GaV₄S₈ in our tests, though most such metals had no gap in HSE06 either.", "r²SCAN can give a metal moments that are too large, or that the real one lacks, and can choose the wrong order."], "values": {"formation_energy_eV_per_atom": -0.767, "energy_above_hull_meV_per_atom": 22, "cohesive_energy_eV_per_atom": 3.51, "band_gap_eV": 0.0, "states_at_fermi_level_per_eV_per_atom": 0.14, "unenhanced_sommerfeld_coefficient_mJ_per_K2_per_mol_of_atoms": 0.34, "density_g_per_cm3": 5.45, "volume_Å3_per_atom": 21.2, "magnetic_order": "ferromagnetic", "kind_of_order_is_decided_in_this_method": true, "net_moment_μB_per_formula_unit": 10.01, "dimensions_of_bonding": 3, "is_polar": false, "nearest_neighbours_Å": {"Zn–Se": 2.41, "Cr–Se": 2.48}, "neighbours": {"Zn": "4 Se at 2.41 Å [ZnSe₄ tetrahedron]", "Cr": "6 Se (3 at 2.48 and 3 at 2.57 Å) [CrSe₆ octahedron, angles 82 to 93°]", "Se1": "1 Zn at 2.41 Å and 3 Cr at 2.57 Å", "Se2": "3 Cr at 2.48 Å"}, "shortest_distances_of_other_pairs_Å": {"Cr–Cr": 3.45}, "lowest_mixture_of_other_formulas": [{"formula": "ZnCr2Se4", "space_group": "Fd-3m", "share_of_atoms": 0.538, "formation_energy_eV_per_atom": -0.869, "structure_is_from": "the Materials Project"}, {"formula": "Cr2Se3", "space_group": "R-3", "share_of_atoms": 0.385, "formation_energy_eV_per_atom": -0.834, "structure_is_from": "the Materials Project"}, {"formula": "Se", "share_of_atoms": 0.077}], "energy_above_that_mixture_meV_per_atom": 22}, "structure": {"cell": {"a": 10.33}, "sites": [["Zn", "4a", 0, 0, 0], ["Cr", "16e", 0.3821, 0.3821, 0.3821], ["Se", "16e", 0.1348, 0.1348, 0.1348], ["Se", "16e", 0.6223, 0.6223, 0.6223]], "relaxed_in": "r²SCAN", "before_relaxation": {"source": "a calculated one from the Alexandria database", "space_group": "F-43m", "cell": {"a": 10.352}, "sites": [["Zn", "4a", 0, 0, 0], ["Cr", "16e", 0.3834, 0.3834, 0.3834], ["Se", "16e", 0.1362, 0.1362, 0.1362], ["Se", "16e", 0.6227, 0.6227, 0.6227]]}}, "notes_on_the_results": {"notes": ["Through its 4 Se, Zn shares corners with 12 Cr. Through its 6 Se, Cr shares edges with 6 Cr, and corners with 3 Zn.", "The relaxed crystal is itself among the listed phases, one from Alexandria.", "It has no gap, as the valence and conduction bands overlap, by at least 0.44 eV."]}, "run_times": {"relaxation_and_ground_state": ["The learned potential PET-OMat, first guess at the structure, which DFT may not use (13 atoms): 12 s on 4 vCPUs (Intel Xeon).", "r²SCAN single point, 8 runs: from 10 s (13 atoms, 4×4×4 k-mesh, spin-polarised) to 82 s (26 atoms, 108 k-points, spin-polarised, light settings) on 4 vCPUs, summing to 4.5 min.", "r²SCAN single point, 2 runs (26 atoms, spin-polarised): 25 s (108 k-points, light settings) and 34 s (196 k-points) on 16 vCPUs.", "r²SCAN relaxation (13 atoms, 5×5×5 k-mesh, spin-polarised, 5 steps): 34 s on 4 vCPUs (AMD EPYC).", "r²SCAN relaxation (26 atoms, 196 k-points, spin-polarised, 5 steps): 72 s on 16 vCPUs (AMD EPYC).", "r²SCAN single point with band energies (13 atoms, 7×7×7 k-mesh, bands at 47 k-points, spin-polarised): 26 s on 16 vCPUs (AMD EPYC).", "r²SCAN single point with band energies (13 atoms, 7×7×7 k-mesh, bands at 108 k-points, spin-polarised): 4 s on one H100 GPU.", "r²SCAN single point with band energies (13 atoms, 7×7×7 k-mesh, bands at 12 k-points, spin-polarised): 30 s on 4 vCPUs (Intel Xeon 6975P-C).", "Together these used 65 vCPU-minutes and 4 s of an H100."]}}